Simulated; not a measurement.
{"formula": "Ni8Rh6Pt", "space_group": "P-1", "property": "electric field gradients and quadrupole couplings", "method": {"name": "r²SCAN", "program": "our DFT code", "known_error": "These runs use our DFT code's usual PAW data, as the ground state did."}, "notes": ["The gradients are for atoms at rest. Vzz is the tensor's principal value of largest size. A coupling is the size of eQVzz/h, for the isotope's tabulated quadrupole moment Q (Stone, IAEA, INDC(NDS)-0833, 2021). A site's number counts its element's sites in the structure's order.", "Spin–orbit coupling is left out, which can move the gradients at and beside Pt. In our tests it moved some heavy elements' by next to nothing, and Bi's in Bi₂Se₃ by over half.", "We haven't compared a gradient at Pt with measurement, so the known error doesn't cover it.", "The gradients are those of the magnetic state, whose order, uneven filling of the orbitals or slight distortion can give a site a gradient or an asymmetry that the structure's symmetry forbids. Where it makes a site's atoms differ, the largest is given. An NQR line leaves out the hyperfine field of that order, which would split it.", "The remaining notes are on the crystal's structure and ground state.", "The magnetic orders were compared without spin–orbit coupling, which is strong on Rh, and can change which is lowest.", "r²SCAN can give a metal moments that are too large, or that the real one lacks, and can choose the wrong order."], "caution": "Some of these results are doubtful; see the notes after them.", "structure": {"cell": {"a": 4.512, "b": 6.866, "c": 6.868, "alpha": 73.58, "beta": 71.15, "gamma": 70.9}, "sites": [["Ni", "2i", 0.0001, 0.6669, 0.6669], ["Ni", "2i", 0.397, 0.0029, 0.2006], ["Ni", "2i", 0.4019, 0.3355, 0.5316], ["Ni", "2i", 0.4023, 0.6686, 0.8611], ["Rh", "2i", 0.2024, 0.6557, 0.2762], ["Rh", "2i", 0.2066, 0.9973, 0.5948], ["Rh", "2i", 0.209, 0.3372, 0.9333], ["Pt", "1a", 0, 0, 0]], "relaxed_in": "r²SCAN", "starting_structure": "a calculated one from the Alexandria database"}, "values": {"sites": {"Ni1": {"Vzz_1e21_V_per_m2": 2.14, "asymmetry": 0.94, "isotope": "61Ni", "quadrupole_coupling_size_MHz": 8.37, "highest_NQR_line_MHz": 4.76}, "Ni2": {"Vzz_1e21_V_per_m2": 0.8, "asymmetry": 0.99, "isotope": "61Ni", "quadrupole_coupling_size_MHz": 3.14, "highest_NQR_line_MHz": 1.81}, "Ni3": {"Vzz_1e21_V_per_m2": -1.41, "asymmetry": 0.27, "isotope": "61Ni", "quadrupole_coupling_size_MHz": 5.51, "highest_NQR_line_MHz": 2.79}, "Ni4": {"Vzz_1e21_V_per_m2": 0.89, "asymmetry": 0.86, "isotope": "61Ni", "quadrupole_coupling_size_MHz": 3.49, "highest_NQR_line_MHz": 1.95}, "Rh1": {"Vzz_1e21_V_per_m2": -1.55, "asymmetry": 0.45}, "Rh2": {"Vzz_1e21_V_per_m2": 0.71, "asymmetry": 0.68}, "Rh3": {"Vzz_1e21_V_per_m2": 0.81, "asymmetry": 0.76}, "Pt": {"Vzz_1e21_V_per_m2": 5.61, "asymmetry": 0.31, "Vzz_axis": "at 45° to its shortest bond (to Ni)"}}}, "ground_state": {"method": "r²SCAN", "program": "our DFT code", "energy_above_hull_meV_per_atom": 29, "magnetic_order": "ferromagnetic"}, "notes_on_the_results": {"notes": ["By Löwdin's projections in our DFT code, Pt's d orbitals hold 8.96 electrons, and dxy + dx²−y² − (dxz + dyz)/2 − dz² is −0.03, with z along the axis of Vzz. These counts move charge from anions to cations, so they compare only between sites with like neighbours, and to about 0.03 electron. A positive imbalance makes Vzz more positive, but uneven p orbitals, which aren't counted, often outweigh it.", "The gradient at Pt is what is left of large parts that cancel.", "The gradient at Ni1, Ni2, Ni3 and Ni4 is less sure than the known error says. In our repeats of gradients over 0.3 × 10²¹ V/m² that passed our other checks, our DFT code's and VASP's sizes differed by over a quarter at 17 of 48 sites of Ni, against 4% of the sites of most other elements.", "At Ni1, Ni2, Ni3, Ni4, Rh1, Rh2 and Rh3, a coarser mesh of k-points may change the gradient by up to a quarter, or by 0.04 × 10²¹ V/m² where it is small.", "Where the asymmetry is near 1, Vzz's sign and axis say little."]}, "run_times": {"this_property": ["Our DFT code, r²SCAN single point with electric field gradients (15 atoms, 1,056 k-points, spin-polarised): 5.5 min on 16 vCPUs (Intel Xeon).", "Our DFT code, r²SCAN single point with electric field gradients on a coarser k-mesh as a check (15 atoms, 539 k-points, spin-polarised): 4.3 min on 16 vCPUs (Intel Xeon).", "Our DFT code, r²SCAN single point (15 atoms, 539 k-points, spin-polarised): 6.8 min on 16 vCPUs (Intel Xeon).", "Together these used 4.4 vCPU-hours."]}}